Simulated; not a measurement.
{"formula": "K3Cu(CN)4", "space_group": "R3c", "property": "Raman spectrum", "method": {"name": "harmonic modes at Γ, from force constants, Born charges and Raman tensors by perturbation theory in r²SCAN, with Placzek's formula for a powder's areas at 532 nm and 300 K, off resonance", "program": "The DFT code, with our own scripts for the modes, their symmetries and their areas", "known_error": "In our tests on 40 insulators, half of 110 measured Raman lines were met within 1.4%, and nine in ten within 7%; the line of largest area was the one that is measured strongest in 8 of 10 crystals (whose spectra we took from memory), and no efficiency was set against a measured one."}, "notes": ["Strongest means of largest area. Widths aren't calculated, and a narrow line may stand taller.", "Only a few kinds of bond are examined in naming a mode's motion, so it may also stretch others.", "Polar modes are given at their transverse frequencies, with only the Raman area that is scattered within about 15 cm⁻¹ of those. Their longitudinal and oblique waves scatter at other frequencies, and are left out of the lines, the total and the shares.", "Copper's filled 3d levels lie too high in r²SCAN, which often makes the gap far too narrow, so the electrons' response may be several times too large.", "Stability away from Γ wasn't calculated.", "The remaining notes are on the crystal's structure and ground state.", "The gap in r²SCAN is typically 20 to 30% too narrow, by our tests."], "structure": {"cell": {"a": 9.64, "c": 17.042}, "sites": [["K", "18b", 0.044, 0.4275, 0], ["Cu", "6a", 0, 0, 0.0567], ["C", "6a", 0, 0, 0.1712], ["C", "18b", 0.0171, 0.1971, 0.5198], ["N", "6a", 0, 0, 0.2399], ["N", "18b", 0.0107, 0.3803, 0.1684]], "relaxed_in": "r²SCAN", "starting_structure": "a calculated one from the Materials Project"}, "values": {"lines_allowed_by_symmetry": 34, "strongest_line_cm-1": 2143, "strongest_line_percent_of_area": 21, "strongest_line_efficiency_1e-9_per_cm_per_sr": 130, "total_efficiency_1e-9_per_cm_per_sr": 600, "lines": [{"frequency_cm-1": 48, "symmetry": "E", "area_percent_of_strongest": null, "kinetic_energy_and_motion": "K 65%, Cu 15%"}, {"frequency_cm-1": 61, "symmetry": "E", "area_percent_of_strongest": 9, "kinetic_energy_and_motion": "K 35%, Cu 30%, N 20%"}, {"frequency_cm-1": 66, "symmetry": "A1", "area_percent_of_strongest": 16, "kinetic_energy_and_motion": "K 61%, Cu 18%"}, {"frequency_cm-1": 72, "symmetry": "E", "area_percent_of_strongest": 7, "kinetic_energy_and_motion": "K 77%"}, {"frequency_cm-1": 77, "symmetry": "A1", "area_percent_of_strongest": 4, "kinetic_energy_and_motion": "K 73%, N 17%"}, {"frequency_cm-1": 94, "symmetry": "A1", "area_percent_of_strongest": 14, "kinetic_energy_and_motion": "K 36%, N 32%, Cu 24%"}, {"frequency_cm-1": 100, "symmetry": "E", "area_percent_of_strongest": 30, "kinetic_energy_and_motion": "K 54%, N 37%"}, {"frequency_cm-1": 103, "symmetry": "E", "area_percent_of_strongest": 7, "kinetic_energy_and_motion": "K 53%, N 28%"}, {"frequency_cm-1": 109, "symmetry": "E", "area_percent_of_strongest": 12, "kinetic_energy_and_motion": "N 48%, K 35%"}, {"frequency_cm-1": 122, "symmetry": "E", "area_percent_of_strongest": 29, "kinetic_energy_and_motion": "N 64%, K 16%; shifts CN groups"}, {"frequency_cm-1": 131, "symmetry": "E", "area_percent_of_strongest": 17, "kinetic_energy_and_motion": "N 48%, K 30%, C 15%; shifts CN groups"}, {"frequency_cm-1": 138, "symmetry": "E", "area_percent_of_strongest": 8, "kinetic_energy_and_motion": "K 63%, N 20%"}, {"frequency_cm-1": 140, "symmetry": "A1", "area_percent_of_strongest": 5, "kinetic_energy_and_motion": "K 51%, N 36%"}, {"frequency_cm-1": 147, "symmetry": "E", "area_percent_of_strongest": 23, "kinetic_energy_and_motion": "N 52%, K 37%"}, {"frequency_cm-1": 154, "symmetry": "E", "area_percent_of_strongest": 18, "kinetic_energy_and_motion": "N 46%, K 44%"}, {"frequency_cm-1": 173, "symmetry": "E", "area_percent_of_strongest": 8, "kinetic_energy_and_motion": "N 58%, K 32%; shifts CN groups"}, {"frequency_cm-1": 183, "symmetry": "A1", "area_percent_of_strongest": 2, "kinetic_energy_and_motion": "N 59%, K 36%"}, {"frequency_cm-1": 191, "symmetry": "E", "area_percent_of_strongest": 17, "kinetic_energy_and_motion": "N 78%; shifts CN groups"}, {"frequency_cm-1": 254, "symmetry": "A1", "area_percent_of_strongest": "<1", "kinetic_energy_and_motion": "C 71%, N 28%; turns CN groups"}, {"frequency_cm-1": 263, "symmetry": "E", "area_percent_of_strongest": "<1", "kinetic_energy_and_motion": "C 76%, N 23%; turns CN groups"}, {"frequency_cm-1": 265, "symmetry": "E", "area_percent_of_strongest": "<1", "kinetic_energy_and_motion": "C 75%, N 24%; turns CN groups"}, {"frequency_cm-1": 325, "symmetry": "A1", "area_percent_of_strongest": 5, "kinetic_energy_and_motion": "C 38%, N 32%, Cu 30%; shifts CN groups"}, {"frequency_cm-1": 343, "symmetry": "E", "area_percent_of_strongest": 2, "kinetic_energy_and_motion": "C 46%, Cu 31%, N 22%"}, {"frequency_cm-1": 344, "symmetry": "E", "area_percent_of_strongest": 6, "kinetic_energy_and_motion": "C 47%, Cu 31%, N 21%"}, {"frequency_cm-1": 359, "symmetry": "A1", "area_percent_of_strongest": 2, "kinetic_energy_and_motion": "N 49%, C 47%; shifts CN groups"}, {"frequency_cm-1": 401, "symmetry": "A1", "area_percent_of_strongest": "<1", "kinetic_energy_and_motion": "C 76%, N 24%; turns CN groups"}, {"frequency_cm-1": 403, "symmetry": "E", "area_percent_of_strongest": "<1", "kinetic_energy_and_motion": "C 86%; turns CN groups"}, {"frequency_cm-1": 403, "symmetry": "E", "area_percent_of_strongest": "<1", "kinetic_energy_and_motion": "C 86%; turns CN groups"}, {"frequency_cm-1": 412, "symmetry": "E", "area_percent_of_strongest": "<1", "kinetic_energy_and_motion": "C 71%, N 27%"}, {"frequency_cm-1": 412, "symmetry": "E", "area_percent_of_strongest": "<1", "kinetic_energy_and_motion": "C 70%, N 27%"}, {"frequency_cm-1": 2110, "symmetry": "A1", "area_percent_of_strongest": 32, "kinetic_energy_and_motion": "C 55%, N 45%; stretches C–N"}, {"frequency_cm-1": 2113, "symmetry": "E", "area_percent_of_strongest": 47, "kinetic_energy_and_motion": "C 55%, N 45%; stretches C–N"}, {"frequency_cm-1": 2115, "symmetry": "E", "area_percent_of_strongest": 41, "kinetic_energy_and_motion": "C 55%, N 45%; stretches C–N"}, {"frequency_cm-1": 2143, "symmetry": "A1", "area_percent_of_strongest": 100, "kinetic_energy_and_motion": "C 55%, N 45%; stretches C–N"}], "optical_modes_by_where_symmetry_allows_them": {"Raman and infrared": "11A1 + 23E", "neither Raman nor infrared": "12A2"}, "mean_electronic_permittivity": 2.49}, "ground_state": {"method": "r²SCAN", "program": "dft", "energy_above_hull_meV_per_atom": 44, "magnetic_order": "none"}, "notes_on_the_results": {"notes": ["Its lines under 50 cm⁻¹ aren't counted among the strongest, in the shares or in the efficiencies. They lie close to the laser's own line, and their areas go nearly as the inverse square of an unsure frequency. As calculated, and in percent of the strongest line above 50 cm⁻¹, the area is 15 at 48 cm⁻¹.", "In the vibration at 2143 cm⁻¹, with the largest move of an atom taken as 0.1 Å, the first-order changes of length include +0.16 to +0.18 Å for C–N (1.17 Å long), −0.10 to −0.08 Å for Cu–C (1.93 to 1.95 Å long, and changing most at 1.93) and −0.08 to +0.02 Å for K–N (2.80 to 3.03 Å long, and changing most at 2.80).", "For the three strongest lines above 50 cm⁻¹, the sites with at least 15% of the kinetic energy are: C2 (45%) and N2 (36%) in the A1 line at 2143 cm⁻¹; C2 (55%) and N2 (45%) in the E line at 2113 cm⁻¹; C2 (55%) and N2 (45%) in the E line at 2115 cm⁻¹. An element's sites are numbered in the structure's order."]}, "run_times": {"this_property": ["r²SCAN DFPT Γ-point phonons, permittivity and Born charges with their ground state (24 atoms, 3×3×3 k-mesh, further k-points of its own for the field's response): 51 s on 16 vCPUs (AMD EPYC).", "r²SCAN DFPT Raman tensors and χ⁽²⁾ with their ground state (24 atoms, 2×2×2 k-mesh, 3×3×3 k-mesh for the density and further k-points of its own for the field's response): 47 s on 16 vCPUs (Intel Xeon).", "Together these used 26 vCPU-minutes."]}}